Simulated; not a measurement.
{"formula": "Ag6NbF12", "space_group": "R-3", "property": "band gap", "method": {"name": "HSE06, without phonons or spin–orbit coupling", "program": "dft", "known_error": "In our tests HSE06 and r²SCAN disagreed on which magnets are half-metals, as on Co₂MnSi and Co₂FeSi, and we have no test of one spin's gap against measurement."}, "notes": ["HSE06 exaggerates a metal's splitting of the spins, and can make a half-metal of one that really has no such gap, or no moments.", "The calculation keeps the crystal's symmetry, so it could miss a gap that needs orbitals or charges to order, or atoms to pair.", "The remaining notes are on the crystal's structure and ground state.", "Without a U, r²SCAN can turn an insulating oxide or halide with moments into a metal.", "r²SCAN can give a metal moments that are too large, or that the real one lacks, and can choose the wrong order."], "caution": "The crystal's structure or ground state is in some doubt; see the notes after the results.", "values": {"band_gap_eV": 0.0, "gap_of_one_spin_eV": 3.2, "sizes_of_the_largest_moments_within_atomic_spheres_μB": {"Ag": 0.11}}, "structure": {"cell": {"a": 10.246, "c": 9.938}, "sites": [["Ag", "18f", 0.0298, 0.2395, 0.6383], ["Nb", "3a", 0, 0, 0], ["F", "18f", 0.0146, 0.2304, 0.3933], ["F", "18f", 0.057, 0.1732, 0.8903]], "relaxed_in": "r²SCAN", "starting_structure": "a calculated one from the Alexandria database"}, "ground_state": {"method": "r²SCAN", "program": "dft", "energy_above_hull_meV_per_atom": 39, "band_gap_eV": 0.0, "magnetic_order": "ferromagnetic", "kind_of_order_is_decided_in_this_method": false}, "notes_on_the_results": {"notes": ["It is a half-metal in HSE06: the majority spin has a gap of 3.20 eV, with the Fermi level about 0.5 eV above the gap's lower edge.", "In r²SCAN it is a half-metal too.", "The remaining notes are on the crystal's structure and ground state.", "The magnetic order is undecided, since a rougher run with opposed spins, which are slight within the atomic spheres, ended near or below parallel spins and wasn't followed up.", "The ground state's Fermi level lies about 0.2 eV below a gap of about 1.6 eV, with 1 hole between them for every 19 atoms."]}, "run_times": {"this_property": ["HSE06 single point with band energies (19 atoms, 54 k-points, bands at 5 k-points, spin-polarised): 5.1 min on 16 vCPUs (AMD EPYC).", "PBEsol+U single point (19 atoms, 3×3×3 k-mesh, spin-polarised): 11 s on 4 vCPUs (AMD EPYC).", "HSE06 single point (19 atoms, 54 k-points, spin-polarised): 2.3 min on 16 vCPUs (AMD EPYC).", "Together these used 2.0 vCPU-hours."]}}